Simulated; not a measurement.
{"material": "amorphous SiO₂/largely crystalline HfO₂ with an oxide layer of 50% Al and 50% Tc", "family": "dipole layers between amorphous silica and largely crystalline hafnia", "design": {"dopant": "Tc", "codopant": "Al", "share": 50}, "added_cations_1e14_per_cm2": {"Al": 3.63, "Tc": 3.63}, "method": "Learned potentials made this structure. NEP89 quenched the two films, and PET-MAD relaxed them, and then, with every mass set to 25 u, melted the middle of the stack at 5000 K, held it at 3200 K for 4.5 ps, cooled it to 1400 K in 9 ps and then to 100 K, and relaxed it. r²SCAN at 500 eV (PAW, Γ point, dipole correction) then relaxed it for up to 12 steps, towards 0.12 eV/Å. Atoms tagged 0 stayed where the potentials put them, and those tagged 2 moved as one body. The undoped stacks' and crystalline oxides' values were calculated beforehand in the DFT code, with the same PAW files. A threshold shift is the vacuum step of a blank, which is the same stack with a layer of HfO₂, less this stack's. In trials with Tc alone, no chain of bonds joined the silica to the hafnia in 8 of 11 cells. The shift of such a cell is that of two separate faces with the oxide between them, and not of a bonded gate stack.", "check_against_measurements": "This method missed its check: for six elements, differences between mean shifts were 0.32 V off, where 0.25 was allowed and predicting no change gives 0.44. That supports a large change's direction, and not its size. The other quantities are unchecked. Measured with Al alone, in other stacks: +40 mV for each 10¹⁴/cm² (Suarez-Segovia et al., IEEE Electron Device Letters), and +0.12 V for 0.56 nm of its oxide (Zheng et al., IEEE Transactions on Electron Devices, 2022). No measured shift was compared for Tc.", "limits": "There is no silicon channel, gate metal or fixed charge, and the layer was put at the interface by hand. The potentials have no explicit long-range electrostatics. PET-MAD's energies favour large dipoles more than r²SCAN's do, so it probably exaggerates differences between layers. The slab's free faces can set its gap. The melt's height is fixed by an assumed volume for each oxide, which the added thickness mostly repeats.", "note": "This is one small glass. Its step scatters from glass to glass by 0.6 to 1.2 V, depending on the layer, so only the mean of many is a prediction. A state's shares are as the DFT code divides it among the atoms, and another division would give other shares.", "zero_of_the_shifts": "The blank only adds HfO₂ to HfO₂, which should shift nothing, yet its vacuum step lies 0.26 ± 0.05 V from that of the stack with no layer, for an unknown cause. So the zero of these shifts is unsure by about that much, and those from the blank were mostly more negative than the measured ones.", "left_out_of_the_mean_because": "the gap was under 0.2 eV", "r2SCAN": {"vacuum_step_hafnia_less_silica_eV": -2.539, "slab_gap_eV": 0.196, "highest_filled_state_shares": {"O": 0.94, "Si": 0.01, "Hf": 0.0, "Tc": 0.02, "Al": 0.02}, "lowest_empty_state_shares": {"O": 0.47, "Si": 0.0, "Hf": 0.03, "Tc": 0.5, "Al": 0.0}, "threshold_shift_V": 1.125, "largest_force_left_eV_per_angstrom": 0.287, "dopants": {"Al": {"effective_coordination_number": 4.06, "oxygen_bond_angstrom": 1.788, "share_of_its_oxygens_on_Si": 0.25, "share_of_its_oxygens_on_Hf": 0.33}, "Tc": {"effective_coordination_number": 4.53, "oxygen_bond_angstrom": 1.775, "share_of_its_oxygens_on_Si": 0.0, "share_of_its_oxygens_on_Hf": 0.61}}, "Si_O_Si_bridges": 46, "oxygens_on_one_Si": 4, "O_O_bonds": 0}, "structure_from_the_learned_potentials": {"cell_angstrom": [10.5, 10.5, 30.0], "elements": "O O O O O Si Si O Si Si Si O Si Si O O O Si O Si Si O O Si Si Si O O O O O Si O O O O O O O O Si O O O Si O O O O O O O O Si O O O Si Si O Si Si Si O Si O Si O O O O O Hf O O O Hf O Hf O O O O O O O Hf O O O Hf Hf O O O O Hf O O O O O O Hf Hf O Hf O Hf O O Hf O O Hf Hf O O Hf O Hf O Hf O Hf O Hf O O Hf O Hf O O Hf O O O O O O O Hf Hf O O O Tc O Al O O O Tc O Al O O Tc O O O O O O O O O Al Tc Al O", "tags": "1010110000001111001011010011000100110011101000010101110010110100101101102112222212121122122122212121111111122221112221122112111222121212212112111111111111111111111111111111", "positions_angstrom": [[10.009, 7.244, 10.567], [6.463, 9.793, 5.085], [8.42, 5.756, 12.062], [7.145, 3.904, 5.466], [5.965, 4.606, 12.057], [9.423, 0.696, 8.888], [5.062, 9.721, 5.923], [4.737, 3.018, 6.009], [2.286, 0.317, 6.003], [1.471, 7.931, 7.272], [6.609, 5.971, 8.358], [3.157, 4.156, 7.739], [2.253, 5.244, 11.727], [9.766, 5.735, 11.163], [1.285, 8.088, 8.854], [2.687, 7.102, 16.23], [5.326, 6.929, 7.984], [5.747, 4.28, 6.201], [2.642, 6.681, 12.273], [3.699, 2.698, 7.199], [0.39, 8.55, 10.116], [4.762, 2.681, 10.892], [3.79, 0.089, 5.367], [4.8, 3.517, 12.267], [8.681, 3.822, 6.034], [6.807, 9.943, 8.352], [10.023, 9.884, 9.663], [4.05, 8.561, 11.317], [4.597, 8.189, 5.813], [6.177, 4.528, 7.752], [0.676, 4.201, 8.378], [3.837, 1.883, 9.87], [8.748, 3.639, 7.654], [8.982, 10.395, 5.146], [0.611, 5.117, 11.89], [6.75, 6.037, 9.973], [1.889, 9.407, 6.714], [8.011, 6.479, 7.638], [9.822, 2.127, 9.558], [7.794, 0.646, 8.851], [2.153, 4.067, 9.016], [4.516, 2.015, 8.418], [5.267, 2.482, 13.436], [9.978, 0.842, 7.362], [9.97, 1.032, 5.746], [5.452, 10.163, 7.462], [8.366, 7.775, 5.323], [2.369, 2.607, 9.743], [2.732, 6.909, 7.02], [1.393, 8.898, 11.32], [0.962, 0.732, 5.139], [2.606, 8.851, 13.629], [3.808, 0.33, 10.238], [2.668, 8.297, 12.146], [9.45, 2.54, 5.387], [2.49, 1.681, 6.876], [6.28, 7.112, 12.507], [7.912, 9.303, 5.664], [4.928, 9.852, 10.928], [6.118, 9.497, 9.815], [9.066, 6.73, 6.378], [6.838, 5.9, 11.617], [4.341, 6.862, 6.674], [4.889, 5.607, 5.769], [5.355, 0.857, 13.777], [9.337, 5.275, 5.696], [9.753, 3.622, 8.915], [5.388, 0.078, 12.32], [0.046, 7.358, 6.708], [2.497, 5.195, 10.106], [9.304, 4.693, 10.006], [7.828, 9.237, 7.298], [9.604, 9.44, 23.375], [4.119, 9.506, 21.155], [1.521, 9.338, 20.928], [0.216, 0.69, 23.095], [6.935, 7.689, 24.466], [5.784, 2.439, 24.905], [4.344, 2.438, 23.386], [2.976, 9.431, 24.848], [9.298, 9.469, 21.253], [0.531, 5.94, 24.911], [4.157, 5.98, 21.228], [5.784, 5.943, 24.905], [9.303, 5.904, 21.27], [9.354, 2.474, 21.214], [6.936, 4.19, 24.471], [2.974, 5.934, 24.859], [6.805, 9.472, 20.843], [0.217, 4.188, 23.098], [9.601, 2.44, 23.378], [2.772, 7.738, 20.634], [2.938, 0.688, 22.9], [5.464, 4.188, 23.089], [2.975, 2.43, 24.864], [1.547, 6.037, 20.983], [9.602, 5.94, 23.374], [3.475, 8.744, 18.902], [0.532, 2.437, 24.915], [6.726, 5.905, 20.95], [6.478, 0.844, 19.261], [10.442, 9.194, 17.415], [9.231, 7.668, 19.415], [5.336, 2.466, 19.73], [3.735, 0.607, 16.711], [4.079, 2.318, 21.278], [10.475, 9.492, 19.518], [5.465, 7.686, 23.08], [4.347, 5.936, 23.385], [2.941, 7.676, 22.899], [8.223, 2.443, 24.843], [7.796, 7.712, 20.792], [3.812, 6.462, 18.912], [6.819, 2.482, 21.129], [1.684, 7.685, 24.484], [1.682, 4.185, 24.491], [8.192, 4.19, 22.886], [2.326, 2.172, 16.61], [0.015, 5.933, 19.606], [8.191, 0.694, 22.886], [6.932, 0.69, 24.468], [4.067, 4.09, 19.404], [2.662, 0.645, 20.686], [8.223, 9.44, 24.836], [2.6, 4.218, 20.764], [1.583, 2.425, 20.971], [7.912, 0.704, 20.775], [2.939, 4.177, 22.907], [0.533, 9.437, 24.912], [4.348, 9.436, 23.377], [1.211, 4.232, 19.244], [1.684, 0.686, 24.486], [0.558, 3.783, 15.083], [0.22, 7.69, 23.09], [7.945, 4.198, 20.793], [5.784, 9.44, 24.898], [8.224, 5.943, 24.838], [9.268, 0.689, 19.323], [8.194, 7.687, 22.883], [6.556, 0.296, 14.684], [9.249, 4.261, 19.294], [5.462, 0.69, 23.084], [0.058, 2.444, 19.531], [5.334, 9.594, 19.296], [0.198, 1.086, 15.089], [3.276, 4.169, 12.446], [6.073, 7.616, 19.408], [5.282, 5.789, 19.534], [4.064, 0.685, 14.796], [2.402, 8.072, 17.612], [5.33, 9.937, 17.195], [1.233, 0.673, 19.21], [10.157, 2.52, 17.417], [0.678, 2.396, 16.012], [7.892, 9.479, 16.944], [6.147, 7.239, 14.219], [9.89, 8.643, 14.823], [5.687, 5.512, 14.798], [9.221, 8.417, 16.339], [7.389, 7.935, 15.22], [1.278, 7.571, 18.951], [5.066, 3.232, 16.588], [9.31, 6.778, 16.8], [5.849, 5.783, 17.546], [2.598, 9.563, 16.498], [4.989, 8.362, 14.96], [3.953, 0.955, 19.008], [7.62, 4.102, 16.206], [3.22, 8.374, 15.156], [6.035, 4.614, 16.274], [6.417, 9.398, 15.783], [6.439, 4.194, 19.296]]}, "structure_after_r2SCAN": {"cell_angstrom": [10.5, 10.5, 30.0], "elements": "O O O O O Si Si O Si Si Si O Si Si O O O Si O Si Si O O Si Si Si O O O O O Si O O O O O O O O Si O O O Si O O O O O O O O Si O O O Si Si O Si Si Si O Si O Si O O O O O Hf O O O Hf O Hf O O O O O O O Hf O O O Hf Hf O O O O Hf O O O O O O Hf Hf O Hf O Hf O O Hf O O Hf Hf O O Hf O Hf O Hf O Hf O Hf O O Hf O Hf O O Hf O O O O O O O Hf Hf O O O Tc O Al O O O Tc O Al O O Tc O O O O O O O O O Al Tc Al O", "tags": "1010110000001111001011010011000100110011101000010101110010110100101101102112222212121122122122212121111111122221112221122112111222121212212112111111111111111111111111111111", "positions_angstrom": [[9.976, 7.292, 10.564], [6.463, 9.793, 5.085], [8.421, 5.795, 12.07], [7.145, 3.904, 5.466], [5.84, 4.953, 12.054], [9.392, 0.726, 8.869], [5.062, 9.721, 5.923], [4.737, 3.018, 6.009], [2.286, 0.317, 6.003], [1.471, 7.931, 7.272], [6.609, 5.971, 8.358], [3.157, 4.156, 7.739], [2.23, 5.352, 11.688], [9.752, 5.776, 11.138], [1.27, 8.087, 8.851], [2.697, 7.726, 16.205], [5.326, 6.929, 7.984], [5.747, 4.28, 6.201], [2.608, 6.802, 12.223], [3.699, 2.698, 7.199], [0.349, 8.586, 10.069], [4.783, 2.928, 10.784], [3.79, 0.089, 5.367], [4.802, 3.746, 12.162], [8.681, 3.822, 6.034], [6.807, 9.943, 8.352], [9.961, 9.893, 9.631], [4.077, 8.648, 11.277], [4.597, 8.189, 5.813], [6.177, 4.528, 7.752], [0.676, 4.201, 8.378], [3.857, 1.99, 9.873], [8.748, 3.639, 7.654], [8.982, 10.395, 5.146], [0.601, 5.188, 11.877], [6.803, 6.129, 9.957], [1.889, 9.407, 6.714], [8.011, 6.479, 7.638], [9.804, 2.143, 9.564], [7.763, 0.681, 8.829], [2.151, 4.104, 9.006], [4.516, 2.015, 8.418], [5.449, 2.722, 13.244], [9.978, 0.842, 7.362], [9.97, 1.032, 5.746], [5.452, 10.163, 7.462], [8.366, 7.775, 5.323], [2.373, 2.665, 9.769], [2.732, 6.909, 7.02], [1.372, 8.99, 11.239], [0.962, 0.732, 5.139], [2.615, 9.076, 13.473], [3.846, 0.461, 10.321], [2.658, 8.412, 12.036], [9.45, 2.54, 5.387], [2.49, 1.681, 6.876], [6.461, 7.416, 12.421], [7.912, 9.303, 5.664], [4.974, 9.927, 10.887], [6.136, 9.5, 9.805], [9.066, 6.73, 6.378], [6.878, 6.098, 11.585], [4.341, 6.862, 6.674], [4.889, 5.607, 5.769], [5.517, 1.114, 13.56], [9.337, 5.275, 5.696], [9.748, 3.634, 8.911], [5.548, 0.193, 12.214], [0.046, 7.358, 6.708], [2.48, 5.265, 10.077], [9.303, 4.72, 9.999], [7.828, 9.237, 7.298], [9.46, 10.357, 23.004], [3.971, 10.41, 20.826], [1.347, 10.29, 20.609], [0.072, 1.607, 22.725], [6.791, 8.607, 24.095], [5.64, 3.357, 24.534], [4.2, 3.355, 23.015], [2.832, 10.349, 24.477], [9.134, 10.385, 20.882], [0.388, 6.858, 24.54], [4.065, 6.859, 20.916], [5.64, 6.86, 24.534], [9.146, 6.814, 20.848], [9.191, 3.38, 20.836], [6.792, 5.108, 24.1], [2.83, 6.852, 24.488], [6.656, 10.341, 20.467], [0.073, 5.105, 22.728], [9.457, 3.357, 23.007], [2.555, 8.686, 20.332], [2.795, 1.606, 22.529], [5.32, 5.105, 22.718], [2.831, 3.348, 24.493], [1.417, 6.918, 20.598], [9.458, 6.857, 23.003], [3.273, 9.724, 18.598], [0.388, 3.354, 24.544], [6.542, 6.813, 20.703], [6.357, 1.714, 18.881], [10.429, 9.952, 17.06], [9.083, 8.622, 19.068], [5.2, 3.372, 19.224], [3.685, 1.215, 16.339], [3.942, 3.238, 20.822], [10.344, 10.416, 19.166], [5.322, 8.603, 22.709], [4.203, 6.853, 23.014], [2.798, 8.593, 22.529], [8.079, 3.361, 24.472], [7.711, 8.62, 20.463], [3.635, 7.459, 18.76], [6.656, 3.418, 20.647], [1.54, 8.602, 24.114], [1.538, 5.102, 24.12], [8.048, 5.107, 22.515], [2.476, 2.908, 16.138], [-0.148, 6.82, 19.119], [8.048, 1.611, 22.515], [6.789, 1.608, 24.098], [3.98, 5.093, 19.062], [2.536, 1.564, 20.31], [8.079, 10.358, 24.465], [2.426, 5.117, 20.391], [1.421, 3.333, 20.589], [7.775, 1.622, 20.391], [2.795, 5.095, 22.536], [0.389, 10.355, 24.541], [4.205, 10.354, 23.006], [1.097, 5.13, 18.845], [1.54, 1.603, 24.116], [0.903, 4.938, 14.941], [0.076, 8.608, 22.72], [7.84, 5.09, 20.429], [5.64, 10.357, 24.528], [8.08, 6.861, 24.467], [9.139, 1.602, 18.941], [8.05, 8.605, 22.512], [6.686, 0.599, 14.525], [9.113, 5.105, 18.908], [5.318, 1.607, 22.713], [-0.063, 3.346, 19.124], [5.187, 10.514, 18.985], [0.289, 2.337, 14.44], [3.255, 4.289, 12.435], [5.96, 8.435, 19.04], [5.141, 6.756, 19.31], [4.159, 1.023, 14.499], [2.25, 8.921, 17.344], [5.28, 10.538, 16.929], [1.126, 1.571, 18.828], [10.304, 3.363, 16.988], [0.859, 3.401, 15.592], [7.885, 9.92, 16.832], [6.247, 7.618, 14.101], [9.827, 8.987, 14.664], [5.744, 5.866, 14.707], [9.24, 8.893, 16.215], [7.431, 8.236, 15.244], [1.127, 8.502, 18.685], [5.276, 3.842, 16.831], [9.692, 7.348, 16.926], [5.457, 6.727, 17.211], [2.53, 10.203, 16.094], [5.067, 8.736, 14.827], [3.867, 1.791, 18.623], [7.703, 5.144, 16.461], [3.295, 8.827, 14.992], [6.057, 5.333, 16.339], [6.43, 9.793, 15.673], [6.331, 5.24, 18.904]]}, "run_times": ["melt and quench of 2 cells with the learned potential PET-MAD, 64 runs (172 atoms): 3,551 to 6,414 s each on 4 vCPUs (AMD EPYC, Intel Xeon).", "r²SCAN relaxation, 128 runs (172 atoms): 168 to 1,793 s each on 16 vCPUs (AMD EPYC, Intel Xeon).", "HSE06 single point, 2 runs (172 atoms): 1,101 to 1,253 s each on 16 vCPUs (AMD EPYC, Intel Xeon)."]}